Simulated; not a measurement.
{"formula": "SmMn2Si2", "space_group": "I4/mmm", "property": "relaxed structure and formation energy", "method": {"name": "r²SCAN", "program": "our DFT code", "known_error": "On magnetic metals in our tests, it missed measured formation enthalpies by 0.08 eV per atom and volumes by 2% on average. Its competing phases and elements may have used one too. Put on one zero, their energies agreed within 0.13 meV per atom in nine of ten, but about one magnetic run in fifty ended in another state."}, "notes": ["A learned potential took the relaxation's first steps, and DFT finished it. No distortion of lower symmetry was looked for, except any that an order of spins or orbitals brings, so the crystal may be unstable against one.", "The hull is built from a list of measured and predicted phases of these elements, in the same method. Most of those were relaxed by a learned potential and then loosely by DFT, which in a few left the potential's cell as it was.", "The states at the Fermi level are averaged over about 0.1 eV.", "Our list of phases has no other structure of this formula, so none was compared.", "Sm is calculated as trivalent, with its 4f electrons held in the core, so their moment and levels are left out. Its PAW file is pslibrary's, regenerated with an added f projector that was set by agreement with VASP.", "Holding 4f in the core leaves false steps in formation energy from one lanthanide to the next. The energy above the hull mostly cancels these steps. A frozen 4f shell overstates the lanthanides' contraction. In our r²SCAN tests against measured cells, insulators' volumes were typically 2% too large with Pr or Nd and 1 to 2% too small with Dy to Tm, against 0.5% too large with Y, La or Lu.", "r²SCAN can give a metal moments that are too large, or that the real one lacks, and can choose the wrong order.", "r²SCAN's large moments on Mn made several metals' volumes over 5% too large in our tests."], "structure": {"cell": {"a": 4.08, "c": 10.419}, "sites": [["Sm", "2a", 0, 0, 0], ["Mn", "4d", 0, 0.5, 0.25], ["Si", "4e", 0, 0, 0.3836]], "relaxed_in": "r²SCAN", "before_relaxation": {"source": "a calculated one from the Materials Project", "space_group": "I4/mmm", "cell": {"a": 3.926, "c": 10.599}, "sites": [["Sm", "2a", 0, 0, 0], ["Mn", "4d", 0, 0.5, 0.25], ["Si", "4e", 0, 0, 0.3808]]}}, "values": {"formation_energy_eV_per_atom": -0.636, "energy_above_hull_meV_per_atom": 0, "band_gap_eV": 0.0, "states_at_fermi_level_per_eV_per_atom": 0.67, "unenhanced_sommerfeld_coefficient_mJ_per_K2_per_mol_of_atoms": 1.59, "density_g_per_cm3": 6.06, "volume_Å3_per_atom": 17.34, "magnetic_order_without_4f_moments": "antiferromagnetic", "kind_of_order_is_decided_in_this_method": true, "net_moment_without_4f_moments_μB_per_formula_unit": 0.0, "dimensions_of_bonding": 3, "is_polar": false, "nearest_neighbours_Å": {"Si–Si": 2.43, "Mn–Si": 2.47, "Sm–Si": 3.13}, "neighbours": {"Sm": "8 Si at 3.13 Å and 8 Mn at 3.31 Å", "Mn": "4 Si at 2.47 Å, 4 Mn at 2.88 Å and 4 Sm at 3.31 Å", "Si": "1 Si at 2.43 Å, 4 Mn at 2.47 Å and 4 Sm at 3.13 Å"}, "lowest_mixture_of_other_formulas": [{"formula": "SmMnSi2", "space_group": "Cmcm", "share_of_atoms": 0.533, "formation_energy_eV_per_atom": -0.663, "structure_is_from": "the Materials Project"}, {"formula": "SmMn4Si2", "space_group": "P4_2/mnm", "share_of_atoms": 0.467, "formation_energy_eV_per_atom": -0.478, "structure_is_by_analogy": true}], "energy_above_that_mixture_meV_per_atom": -60}, "measured": ["The measured Néel temperature of its Mn atoms is 398 K (quoted by Malaman et al., Journal of Magnetism and Magnetic Materials, 1990)."], "notes_on_the_results": {"notes": ["The formation energy is relative to rhombohedral Sm, antiferromagnetic δ-Mn (lower in r²SCAN than its usual form) and diamond Si.", "The relaxed crystal is itself among the listed phases, one from the Materials Project, and the Materials Project or the COD lists a sample in its space group."]}, "run_times": {"relaxation_and_ground_state": ["The learned potential PET-OMat, first guess at the structure, which DFT may not use (5 atoms): 8 s on 4 vCPUs (AMD EPYC).", "Our DFT code, r²SCAN single point, 22 runs: from 5 s (5 atoms, 576 k-points, light settings) to 18 s (10 atoms, 256 k-points, spin-polarised, light settings) on 4 vCPUs (AMD EPYC), summing to 4.4 min.", "Our DFT code, r²SCAN single point, 4 runs (spin-polarised): from 9 s (10 atoms, 288 k-points, light settings) to 11 s (10 atoms, 525 k-points) on 16 vCPUs (AMD EPYC), summing to 40 s.", "Our DFT code, r²SCAN relaxation, 3 runs (5 atoms, spin-polarised, 6 steps): from 15 s to 21 s (both of those: 512 k-points) on 4 vCPUs (AMD EPYC), summing to 51 s.", "Our DFT code, r²SCAN relaxation (10 atoms, 240 k-points, spin-polarised, 8 steps): 14 s on 16 vCPUs (AMD EPYC).", "Our DFT code, r²SCAN single point with band energies (5 atoms, 972 k-points, bands at 210 k-points, spin-polarised): 12 s on 16 vCPUs (AMD EPYC).", "Together these used 39 vCPU-minutes."]}}